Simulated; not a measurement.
{"formula": "CeNi2Al3", "space_group": "P6/mmm", "property": "relaxed structure and ground state", "method": {"name": "r²SCAN0", "program": "dft", "in_general": "The crystal is relaxed with density functional theory in a plane-wave PAW code, using r²SCAN0, a hybrid of r²SCAN with a quarter of exact exchange, with spin. DFT starts from a learned potential's guess (PET-MAD or PET-OMat) where that lies near the starting structure, and from the starting structure too where the guess goes far. A few collinear magnetic orders are tried wherever a moment survives, and the relaxation keeps the starting symmetry unless such an order lowers it. All this is at 0 K, for perfectly ordered crystals, without zero-point energy, spin–orbit coupling, a Hubbard U or long-range dispersion forces. Here r²SCAN relaxes each crystal first and searches its magnetic orders. r²SCAN0 then relaxes it again on a coarser k-mesh, and its energy is corrected to the usual mesh by the change that r²SCAN shows between the two. In HSE06, where we tested it, that leaves an error of about 2 meV per atom in an insulator, and up to 20 in a metal. Where both functionals give a crystal no moments and a gap of over 0.15 eV, and r²SCAN shows that the coarser mesh displaces its structure, that is corrected in the same way.", "caveats": ["Elemental Ni's magnetic order and energy are in doubt, since its d orbitals have several states. In our tests in HSE06, a ferromagnet of lower symmetry lay 0.05 eV per atom below the cubic one that was compared.", "Elemental Ce has several states of the f electrons in r²SCAN0, and we haven't checked that the lowest is found. So a formation energy is less sure than usual."]}, "notes": ["Ce's 4f electrons are in the valence. Functionals often place such levels poorly, and we haven't tested r²SCAN0 on them.", "r²SCAN0 began from r²SCAN's result, and ran on a coarser k-mesh. Its energy is corrected to the usual mesh by the change that r²SCAN shows between the two, which in a metal leaves it uncertain by 5 to 20 meV per atom.", "Elemental Ni's magnetic order and energy are in doubt, since its d orbitals have several states. In our tests in HSE06, a ferromagnet of lower symmetry lay 0.05 eV per atom below the cubic one that was compared.", "Elemental Ce has several states of the f electrons in r²SCAN0, and we haven't checked that the lowest is found. So a formation energy is less sure than usual."], "values": {"volume_Å3_per_atom": 16.39, "density_g_per_cm3": 5.71, "formation_energy_eV_per_atom": -0.631, "band_gap_eV": 0.0, "magnetic_order": "ferromagnetic", "net_spin_moment_μB_per_formula_unit": 0.98, "largest_atomic_spin_moment_μB": 0.99}, "structure": {"cell": {"a": 5.334, "c": 3.992}, "sites": [["Ce", "1a", 0, 0, 0], ["Ni", "2c", "1/3", "2/3", 0], ["Al", "3g", 0.5, 0, 0.5]], "relaxed_in": "r²SCAN0", "starting_structure": "a calculated one from the Materials Project", "before_relaxation": {"space_group": "P6/mmm", "cell": {"a": 5.25, "c": 4.016}, "sites": [["Ce", "1a", 0, 0, 0], ["Ni", "2c", "1/3", "2/3", 0], ["Al", "3g", 0.5, 0, 0.5]]}}, "notes_on_the_results": {"notes": ["Relaxed CeNi₂Al₃: space group P6/mmm, 6 atoms in the primitive cell, 16.39 Å³ per atom, 5.71 g/cm³", "Neighbours: Ce has 6 Ni at 3.08 Å, 12 Al at 3.33 Å and 2 Ce at 3.99 Å. Ni has 6 Al at 2.52 Å, 3 Ce at 3.08 Å and 3 Ni at 3.08 Å. Al has 4 Ni at 2.52 Å, 4 Al at 2.67 Å and 4 Ce at 3.33 Å [icosahedron].", "Formation energy: −0.631 eV per atom, from distorted fcc Ce (space group I4/mmm, ferromagnetic in the lowest state that our search found in r²SCAN0), fcc Ni (space group Fm-3m, antiferromagnetic in the lowest state that our search found in r²SCAN0, unlike the real metal) and fcc Al (space group Fm-3m).", "Magnetism: undecided, since r²SCAN0 can't rank its best parallel and opposed orders. The results here are for the one that is ferromagnetic, with a net moment of 0.98 μB per formula unit (μ₀M = 0.116 T). The moments within atomic spheres, whose radii are about 0.4 of each atom's shortest bond and so grow with it, are Ce 0.99, Ni −0.05 μB. r²SCAN searched the magnetic orders from five collinear starts, and its best with opposed spins was then relaxed in r²SCAN0 too. In r²SCAN0 that lies 4.8 meV per Ce above parallel spins, give or take 120 on these k-meshes, which is too little to rank them. In r²SCAN itself, the best order with opposed spins lies 15.3 meV per Ce below parallel spins.", "The d or f electrons can settle in several states. Started with a U on them, they end 120 meV per atom lower than from the usual start, before r²SCAN0 moves any atom, and that state is given. The U itself isn't in the result.", "r²SCAN had relaxed the crystal to 16.11 Å³ per atom.", "Band gap (r²SCAN0): none, so it is a metal."]}, "run_times": {"this_calculation": ["r²SCAN single point, 15 runs: from 4 s (6 atoms, 441 k-points, light settings) to 4.6 min (6 atoms, 864 k-points, spin-polarised) on 4 vCPUs (AMD EPYC), summing to 21 min.", "r²SCAN single point, 4 runs (12 atoms, spin-polarised): from 38 s (240 k-points, light settings) to 2.5 min (432 k-points) on 16 vCPUs, summing to 7.5 min.", "r²SCAN relaxation (6 atoms, 441 k-points, spin-polarised, 3 steps): 35 s on 4 vCPUs (AMD EPYC).", "r²SCAN relaxation, 2 runs (spin-polarised, 4 steps): 45 s (6 atoms, 1,200 k-points) and 78 s (12 atoms, 600 k-points) on 16 vCPUs.", "r²SCAN0 single point, 4 runs (spin-polarised): from 71 s (6 atoms, 6×6×6 k-mesh) to 31 min (12 atoms, 108 k-points) on 16 vCPUs, summing to 43 min.", "PBEsol+U single point, 5 runs (spin-polarised): from 4 s (6 atoms, 36 k-points) to 34 s (12 atoms, 18 k-points) on 4 vCPUs (AMD EPYC), summing to 57 s.", "PBEsol+U search for the lowest filling of the orbitals, 2 runs (spin-polarised, light settings): 4 s (6 atoms, 36 k-points) and 25 s (12 atoms, 18 k-points) on 4 vCPUs (AMD EPYC).", "r²SCAN0 relaxation, 2 runs (spin-polarised, 5 steps): 7.0 min (6 atoms, 6×6×6 k-mesh) and 26 min (12 atoms, 108 k-points) on 16 vCPUs (AMD EPYC).", "Together these used 24 vCPU-hours."]}}